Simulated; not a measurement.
{"material": "La(111) on ZnWO₄(010) (wolframite structure)", "family": "metal films on ceramics with which they would react", "design": {"metal": "La(111)", "substrate": "ZnWO4(010)"}, "interface": "La(111) on ZnWO₄(010) (wolframite structure)", "metal_structure": "fcc", "model": "A clean film on a clean face, at 0 K. It is strained to a common cell with at least six of its atoms to a layer, and never to a smaller one or a multiple of that, even where the two lattices match, so it usually meets the face at many different sites. The work of adhesion is the work to part them, or twice the metal's surface energy if that is less. The contact angle follows from it by the Young–Dupré equation.", "method": "r²SCAN+rVV10 with PAW at 450 eV, in the DFT code. The learned potential PET-MAD searched for the face's reconstruction and the film's placing, and DFT relaxed the lowest that it found, with the ceramic's lower half held and the film's outer layers rigid. There is no dipole correction. Each material's crystal and surface energy, and an insulator's band edges, were calculated once beforehand, and aren't among this design's timed runs.", "check_against_measurements": {"summary": "This method failed its check. On 45 pairs that would react, changes in the work of adhesion were 1.3 J/m² from those of liquid drops, mostly read at second hand, where 0.45 was allowed and predicting none gives 0.94. Under half of the large changes had the right sign. The drops' works were divided by 0.78, for temperature. A real drop lies on the products of its reaction, while this film lies on the unreacted crystal. The angle was not scored, and the height and any barrier are unchecked.", "properties": {}}, "known_limit": "The work to part is the strained film's, while the metal's surface energy is the unstrained one. The contact angle, the cap on the work of adhesion and any interface energy therefore mix the two, and may be biased where the strain changes the film's area by over 5%, as it does in this cell. The size of that bias wasn't calculated.", "warnings": ["A barrier below about 1 eV may be no barrier at all, since r²SCAN's Fermi level stops near its own conduction edge, which lies up to 0.8 eV below HSE06's.", "There is no Hubbard U, and no spin unless the metal is a magnet, so electrons that pass to the oxide's cations are poorly described."], "work_of_adhesion_J_per_m2": 1.7, "work_to_part_J_per_m2": 2.13, "work_to_part_before_sides_relax_J_per_m2": 6.95, "work_to_part_by_PET_MAD_J_per_m2": 2.06, "given_back_as_sides_relax_J_per_m2": {"film": 0.41, "ceramic": 4.41}, "contact_angle_degrees": 0, "metal_surface_energy_J_per_m2": 0.85, "ceramic_surface_energy_mean_of_both_faces_J_per_m2": 0.68, "first_layer_above_highest_ceramic_atom_angstrom": 0.69, "first_layer_to_nearest_ceramic_atom": {"La–O": {"least_angstrom": 2.27, "mean_angstrom": 2.38, "film_atoms": 9, "film_atoms_near_the_least": 9, "near_means_within_angstrom": 0.35}, "La–Zn": {"least_angstrom": 2.92, "mean_angstrom": 3.43, "film_atoms": 9, "film_atoms_near_the_least": 6, "near_means_within_angstrom": 0.35}, "La–W": {"least_angstrom": 2.83, "mean_angstrom": 3.3, "film_atoms": 9, "film_atoms_near_the_least": 4, "near_means_within_angstrom": 0.35}}, "in_the_top_angstrom_of_a_cell_of_the_bare_face": "2 O and 1 Zn", "area_angstrom2": 114.1, "film_principal_strains": [0.0658, 0.0043], "angle_as_laid_between_film_shortest_in_plane_bond_and_face_shortest_repeat_degrees": 16.8, "k_mesh": [4, 2, 1], "electron_barrier_with_HSE06_edges_eV": 0.15, "ceramic_HSE06_gap_on_its_mesh_eV": 4.42, "barrier_range_over_the_middle_atoms_eV": 0.82, "barrier_definition": "The bulk's HSE06 conduction edge, lined up on the electrostatic potential at the slab's middle atoms, less the slab's r²SCAN+rVV10 Fermi level. The range is the span of those atoms' line-ups. That span is between single sites of a thin, relaxed slab, and isn't the mean's error. In 173 test designs the innermost atoms alone moved the mean by at most about 0.25 eV.", "bulk_HSE06_and_r2SCAN_edges_seconds_on_16_CPUs": 89, "crystals": ["ZnWO₄ is indexed in P2/c, with a = 4.657 Å, b = 5.696 Å, c = 4.901 Å, β = 90.5°, as DFT relaxed it. It started from the Crystallography Open Database's entry 1520641, which PET-MAD relaxed first."], "structure_relaxed_by_PET_MAD": {"cell_angstrom": [[-4.863, -4.657, 0.0], [9.917, -13.971, 0.0], [0.0, 0.0, 31.891]], "elements": ["O", "O", "O", "O", "O", "O", "O", "O", "O", "O", "Zn", "Zn", "Zn", "Zn", "Zn", "W", "W", "W", "W", "W", "O", "O", "O", "O", "O", "O", "O", "O", "O", "O", "O", "O", "O", "O", "O", "O", "O", "O", "O", "O", "W", "W", "W", "W", "W", "Zn", "Zn", "Zn", "Zn", "Zn", "O", "O", "O", "O", "O", "O", "O", "O", "O", "O", "O", "O", "O", "O", "O", "O", "O", "O", "O", "O", "Zn", "Zn", "Zn", "Zn", "Zn", "W", "W", "W", "W", "W", "O", "O", "O", "O", "O", "O", "O", "O", "O", "O", "O", "O", "O", "O", "O", "O", "O", "O", "O", "O", "W", "W", "W", "W", "W", "Zn", "Zn", "Zn", "Zn", "Zn", "O", "O", "O", "O", "O", "O", "O", "O", "O", "O", "La", "La", "La", "La", "La", "La", "La", "La", "La", "La", "La", "La", "La", "La", "La", "La", "La", "La", "La", "La", "La", "La", "La", "La", "La", "La", "La", "La", "La", "La", "La", "La", "La", "La", "La", "La"], "positions_angstrom": [[2.899, -12.769, 5.503], [2.861, -8.113, 5.503], [-2.04, -8.113, 5.503], [-2.078, -3.456, 5.503], [7.8, -12.769, 5.503], [4.66, -10.504, 5.5], [-0.241, -10.504, 5.5], [-0.279, -5.847, 5.5], [-0.318, -1.19, 5.5], [4.698, -15.161, 5.5], [6.212, -9.308, 6.032], [1.31, -9.308, 6.032], [1.272, -4.651, 6.032], [-3.629, -4.651, 6.032], [6.25, -13.964, 6.032], [3.779, -11.633, 6.558], [3.741, -6.977, 6.558], [-1.161, -6.977, 6.558], [-1.199, -2.32, 6.558], [3.817, -16.29, 6.558], [5.248, -8.014, 7.081], [0.347, -8.014, 7.081], [0.309, -3.357, 7.081], [5.324, -17.327, 7.081], [5.286, -12.67, 7.081], [2.268, -10.606, 7.081], [2.23, -5.949, 7.081], [-2.671, -5.949, 7.081], [7.207, -15.263, 7.081], [7.169, -10.606, 7.081], [4.691, -10.627, 8.253], [-0.21, -10.627, 8.253], [-0.248, -5.97, 8.253], [-0.286, -1.313, 8.253], [4.73, -15.284, 8.253], [2.856, -12.655, 8.256], [2.818, -7.998, 8.256], [-2.083, -7.998, 8.256], [-2.121, -3.341, 8.256], [7.757, -12.655, 8.256], [1.323, -11.645, 8.725], [1.285, -6.988, 8.725], [1.247, -2.331, 8.725], [6.262, -16.302, 8.725], [6.224, -11.645, 8.725], [3.753, -9.316, 9.477], [-1.148, -9.316, 9.477], [-1.186, -4.659, 9.477], [8.692, -13.973, 9.477], [3.791, -13.973, 9.477], [2.062, -10.447, 9.826], [2.024, -5.79, 9.826], [-2.878, -5.79, 9.826], [7.001, -15.104, 9.826], [6.963, -10.447, 9.826], [5.442, -8.18, 9.826], [0.541, -8.18, 9.826], [0.503, -3.523, 9.826], [5.519, -17.494, 9.826], [5.481, -12.837, 9.826], [3.016, -12.783, 11.368], [2.997, -8.2, 11.354], [-2.004, -8.168, 11.339], [-2.0, -3.424, 11.467], [7.891, -12.856, 11.027], [4.582, -10.526, 11.517], [-0.297, -10.463, 11.354], [-0.441, -5.776, 11.344], [-0.414, -1.14, 11.31], [4.572, -15.086, 11.147], [6.212, -9.281, 11.43], [1.358, -9.353, 11.543], [1.208, -4.632, 11.518], [-3.643, -4.615, 11.46], [6.198, -13.971, 11.328], [3.847, -11.767, 12.56], [3.739, -6.966, 12.435], [-1.195, -7.004, 12.426], [-1.254, -2.164, 12.486], [3.765, -16.36, 12.128], [5.311, -8.083, 12.912], [0.306, -8.065, 12.892], [0.104, -3.394, 13.078], [5.337, -17.208, 12.705], [5.321, -12.944, 12.886], [2.446, -10.575, 13.147], [2.242, -5.896, 12.892], [-2.753, -5.857, 12.887], [7.194, -14.966, 12.778], [7.213, -10.55, 12.615], [4.816, -11.101, 14.406], [-0.099, -10.662, 14.1], [-0.463, -5.995, 14.114], [-0.261, -1.126, 14.135], [4.544, -15.183, 14.618], [2.802, -12.823, 14.245], [2.991, -7.962, 14.125], [-2.235, -7.962, 14.074], [-2.29, -2.827, 14.404], [8.02, -12.555, 13.822], [1.413, -11.618, 14.638], [1.268, -6.975, 14.356], [1.111, -2.339, 14.59], [6.369, -15.059, 14.565], [6.272, -12.608, 14.627], [4.31, -9.327, 14.118], [-1.172, -9.311, 14.867], [-1.701, -4.56, 14.007], [9.72, -13.193, 14.548], [2.623, -14.697, 14.432], [2.492, -10.536, 15.995], [2.34, -5.807, 15.871], [-2.733, -5.618, 15.781], [6.636, -15.296, 16.529], [7.173, -11.164, 16.067], [5.251, -8.415, 15.849], [0.143, -8.132, 15.877], [0.036, -3.461, 15.88], [4.941, -17.546, 16.474], [5.331, -12.888, 16.532], [1.332, -11.769, 17.67], [-2.31, -12.828, 16.609], [-1.248, -9.286, 17.829], [4.286, -14.856, 17.064], [0.074, -15.352, 16.892], [7.261, -17.45, 16.814], [2.843, -18.065, 17.281], [4.949, -24.414, 16.584], [6.042, -20.789, 17.605], [-0.514, -12.383, 20.313], [0.586, -8.79, 20.312], [-3.131, -9.771, 20.322], [2.319, -14.888, 20.5], [3.263, -11.333, 20.853], [5.059, -17.546, 20.487], [1.17, -18.416, 20.774], [7.864, -20.167, 20.315], [3.965, -21.032, 20.657], [0.068, -14.487, 23.372], [1.128, -10.865, 23.372], [2.187, -7.243, 23.372], [2.812, -17.074, 23.372], [3.872, -13.452, 23.372], [5.556, -19.662, 23.372], [6.616, -16.04, 23.372], [8.3, -22.249, 23.372], [9.36, -18.627, 23.372], [3.31, -11.382, 26.392], [-0.493, -12.417, 26.392], [0.566, -8.795, 26.392], [6.054, -13.97, 26.392], [2.251, -15.004, 26.392], [8.799, -16.557, 26.392], [4.995, -17.592, 26.392], [6.679, -23.801, 26.392], [7.739, -20.179, 26.392]]}, "structure_relaxed_by_DFT": {"cell_angstrom": [[-4.863, -4.657, 0.0], [9.917, -13.971, 0.0], [0.0, 0.0, 31.891]], "elements": ["O", "O", "O", "O", "O", "O", "O", "O", "O", "O", "Zn", "Zn", "Zn", "Zn", "Zn", "W", "W", "W", "W", "W", "O", "O", "O", "O", "O", "O", "O", "O", "O", "O", "O", "O", "O", "O", "O", "O", "O", "O", "O", "O", "W", "W", "W", "W", "W", "Zn", "Zn", "Zn", "Zn", "Zn", "O", "O", "O", "O", "O", "O", "O", "O", "O", "O", "O", "O", "O", "O", "O", "O", "O", "O", "O", "O", "Zn", "Zn", "Zn", "Zn", "Zn", "W", "W", "W", "W", "W", "O", "O", "O", "O", "O", "O", "O", "O", "O", "O", "O", "O", "O", "O", "O", "O", "O", "O", "O", "O", "W", "W", "W", "W", "W", "Zn", "Zn", "Zn", "Zn", "Zn", "O", "O", "O", "O", "O", "O", "O", "O", "O", "O", "La", "La", "La", "La", "La", "La", "La", "La", "La", "La", "La", "La", "La", "La", "La", "La", "La", "La", "La", "La", "La", "La", "La", "La", "La", "La", "La", "La", "La", "La", "La", "La", "La", "La", "La", "La"], "positions_angstrom": [[2.899, -12.769, 5.503], [2.861, -8.113, 5.503], [-2.04, -8.113, 5.503], [-2.078, -3.456, 5.503], [7.8, -12.769, 5.503], [4.66, -10.504, 5.5], [-0.241, -10.504, 5.5], [-0.279, -5.847, 5.5], [-0.318, -1.19, 5.5], [4.698, -15.161, 5.5], [6.212, -9.308, 6.032], [1.31, -9.308, 6.032], [1.272, -4.651, 6.032], [-3.629, -4.651, 6.032], [6.25, -13.964, 6.032], [3.779, -11.633, 6.558], [3.741, -6.977, 6.558], [-1.161, -6.977, 6.558], [-1.199, -2.32, 6.558], [3.817, -16.29, 6.558], [5.248, -8.014, 7.081], [0.347, -8.014, 7.081], [0.309, -3.357, 7.081], [5.324, -17.327, 7.081], [5.286, -12.67, 7.081], [2.268, -10.606, 7.081], [2.23, -5.949, 7.081], [-2.671, -5.949, 7.081], [7.207, -15.263, 7.081], [7.169, -10.606, 7.081], [4.691, -10.627, 8.253], [-0.21, -10.627, 8.253], [-0.248, -5.97, 8.253], [-0.286, -1.313, 8.253], [4.73, -15.284, 8.253], [2.856, -12.655, 8.256], [2.818, -7.998, 8.256], [-2.083, -7.998, 8.256], [-2.121, -3.341, 8.256], [7.757, -12.655, 8.256], [1.323, -11.645, 8.725], [1.285, -6.988, 8.725], [1.247, -2.331, 8.725], [6.262, -16.302, 8.725], [6.224, -11.645, 8.725], [3.753, -9.316, 9.477], [-1.148, -9.316, 9.477], [-1.186, -4.659, 9.477], [8.692, -13.973, 9.477], [3.791, -13.973, 9.477], [2.062, -10.447, 9.826], [2.024, -5.79, 9.826], [-2.878, -5.79, 9.826], [7.001, -15.104, 9.826], [6.963, -10.447, 9.826], [5.442, -8.18, 9.826], [0.541, -8.18, 9.826], [0.503, -3.523, 9.826], [5.519, -17.494, 9.826], [5.481, -12.837, 9.826], [3.013, -12.8, 11.302], [2.994, -8.214, 11.287], [-1.986, -8.165, 11.279], [-1.968, -3.448, 11.337], [7.896, -12.827, 10.997], [4.568, -10.53, 11.391], [-0.324, -10.454, 11.265], [-0.42, -5.774, 11.284], [-0.399, -1.142, 11.29], [4.572, -15.102, 11.12], [6.218, -9.284, 11.46], [1.347, -9.346, 11.58], [1.217, -4.632, 11.581], [-3.637, -4.632, 11.513], [6.206, -13.97, 11.326], [3.828, -11.725, 12.482], [3.751, -6.973, 12.377], [-1.192, -6.993, 12.382], [-1.245, -2.24, 12.43], [3.779, -16.362, 12.145], [5.262, -8.129, 12.873], [0.3, -8.065, 12.885], [0.144, -3.403, 13.027], [5.347, -17.231, 12.709], [5.296, -12.951, 12.799], [2.423, -10.594, 13.07], [2.261, -5.914, 12.893], [-2.659, -5.8, 12.9], [7.188, -15.038, 12.671], [7.198, -10.592, 12.62], [4.801, -11.13, 14.264], [-0.1, -10.7, 14.003], [-0.362, -5.98, 14.12], [-0.195, -1.124, 14.101], [4.536, -15.236, 14.382], [2.772, -12.835, 14.163], [2.936, -8.032, 14.115], [-2.219, -7.941, 14.001], [-2.188, -2.777, 14.257], [7.982, -12.645, 13.766], [1.397, -11.64, 14.628], [1.285, -7.011, 14.392], [1.142, -2.33, 14.589], [6.369, -15.099, 14.461], [6.226, -12.721, 14.533], [4.319, -9.331, 14.155], [-1.172, -9.326, 14.764], [-1.648, -4.573, 14.165], [9.697, -13.2, 14.549], [2.587, -14.706, 14.446], [2.504, -10.597, 15.921], [2.377, -5.791, 15.808], [-2.749, -5.6, 15.743], [6.632, -15.355, 16.375], [7.184, -11.275, 15.973], [5.359, -8.507, 15.764], [0.158, -8.229, 15.814], [0.063, -3.488, 15.809], [4.899, -17.514, 16.442], [5.308, -12.956, 16.356], [1.423, -11.886, 17.652], [-2.26, -12.88, 16.585], [-1.174, -9.364, 17.683], [4.287, -14.941, 17.036], [0.082, -15.423, 16.848], [7.219, -17.483, 16.915], [2.844, -18.148, 17.288], [4.983, -24.443, 16.593], [6.033, -20.869, 17.609], [-0.624, -12.484, 20.361], [0.85, -8.794, 20.377], [-3.234, -9.838, 20.404], [2.372, -14.878, 20.461], [3.737, -11.38, 20.515], [5.109, -17.514, 20.522], [1.249, -18.596, 20.64], [8.071, -20.139, 20.346], [3.832, -21.214, 20.433], [-0.084, -14.419, 23.405], [0.975, -10.797, 23.405], [2.035, -7.175, 23.405], [2.66, -17.006, 23.405], [3.719, -13.384, 23.405], [5.404, -19.593, 23.405], [6.464, -15.971, 23.405], [8.148, -22.18, 23.405], [9.208, -18.558, 23.405], [3.158, -11.314, 26.425], [-0.646, -12.349, 26.425], [0.414, -8.727, 26.425], [5.902, -13.901, 26.425], [2.098, -14.936, 26.425], [8.646, -16.488, 26.425], [4.842, -17.523, 26.425], [6.527, -23.733, 26.425], [7.586, -20.111, 26.425]]}, "work_of_adhesion_is_capped": "The calculated work to part is larger than the metal's own work of cohesion, so the work of adhesion is the latter. The work to part is the interface's, and a margin of under about 0.1 J/m² doesn't settle which would break first.", "notes_on_the_results": {"warnings": ["The ceramic's top, from which the height is taken, is at its highest O, and 0.91 Å above the bare face's. Of the atoms in its outer 1 Å, 10 of 10 O have risen by 0.21 to 0.91 Å, 2 of 2 W have risen by 0.11 to 0.15 Å and 5 of 5 Zn have sunk by 0.23 to 0.84 Å.", "The ceramic itself would cleave for less than the work of adhesion, at 1.35 J/m².", "By PET-MAD's energies of known phases, these two would react, by 1.37 eV an atom. This is their contact before any new phase has grown."]}, "run_times": ["search of a film's placings with PET-MAD (156 atoms): 237 s on 16 vCPUs (AMD EPYC).", "r²SCAN+rVV10 relaxation of a slab, 6 runs (36 to 156 atoms): 123 to 3,049 s each on 16 vCPUs (AMD EPYC, Intel Xeon).", "r²SCAN+rVV10 levels of a slab (156 atoms): 163 s on 16 vCPUs (AMD EPYC)."]}